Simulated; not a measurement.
{"formula": "Er2S3", "space_group": "P2_1/m", "property": "refractive index and optical absorption", "method": {"name": "r²SCAN by independent particles, moved to HSE06's gap, without excitons, local fields, phonons or spin–orbit coupling", "program": "our DFT code"}, "notes": ["The 4f electrons of Er are held in the core, so every transition from or to them is missing, and the real crystal can absorb light below these onsets.", "The onsets share the error of HSE06's gap. In our tests on six semiconductors with 4f electrons in the core, HSE06's gap was narrower than the measured one, mostly an edge of absorption, by 0.35 eV on average and by up to 0.6.", "The remaining notes are on the crystal's structure and ground state.", "A real form can lie above another if it is made at high pressure or temperature. DFT can also misrank two forms, as r²SCAN puts rutile above anatase, and hcp Co above bcc.", "Er is calculated as trivalent, with its 4f electrons held in the core, so their moment and levels are left out. Its PAW file is pslibrary's, regenerated with an added f projector that was set by agreement with VASP.", "The gap in r²SCAN is typically 20 to 30% too narrow, by our tests."], "caution": "The crystal's structure or ground state is in some doubt; see the notes after the results.", "values": {"refractive_index_at_long_wavelengths": 2.44, "electronic_permittivity": 5.97, "refractive_index_at_589_nm": 2.58, "refractive_index_at_589_nm_by_polarisation": {"along c": 2.56, "along b": 2.58, "perpendicular to the bc plane": 2.6}, "birefringence_at_long_wavelengths": 0.031, "birefringence_at_589_nm": 0.046, "abbe_number": null, "onset_of_direct_absorption_at_1_per_μm_eV": 3.08, "onset_above_band_gap_eV": 0.78, "onset_of_direct_absorption_at_10_per_μm_eV": 3.64, "direct_absorption_at_589_nm_per_μm": 0, "efficiency_of_an_ideal_solar_cell_0.5_μm_thick_by_direct_absorption_percent": 4.2}, "structure": {"cell": {"a": 10.077, "b": 3.975, "c": 17.489, "beta": 98.64}, "sites": [["Er", "2e", 0.0131, 0.25, 0.1006], ["Er", "2e", 0.3112, 0.25, 0.4797], ["Er", "2e", 0.3124, 0.25, 0.7793], ["Er", "2e", 0.3758, 0.25, 0.0701], ["Er", "2e", 0.6699, 0.25, 0.7183], ["Er", "2e", 0.9515, 0.25, 0.3852], ["S", "2e", 0.1328, 0.25, 0.969], ["S", "2e", 0.1815, 0.25, 0.3187], ["S", "2e", 0.2309, 0.25, 0.6273], ["S", "2e", 0.4477, 0.25, 0.9247], ["S", "2e", 0.4928, 0.25, 0.2322], ["S", "2e", 0.5485, 0.25, 0.5759], ["S", "2e", 0.7898, 0.25, 0.8681], ["S", "2e", 0.8624, 0.25, 0.2174], ["S", "2e", 0.8844, 0.25, 0.5323]], "relaxed_in": "r²SCAN", "starting_structure": "a measured one from the Crystallography Open Database"}, "ground_state": {"method": "r²SCAN", "program": "our DFT code", "energy_above_hull_meV_per_atom": 11, "magnetic_order_without_4f_moments": "none"}, "notes_on_the_results": {"notes": ["Every transition is moved up by 0.49 eV, which makes the least direct gap 2.30 eV, as in HSE06. That is also its band gap.", "The transition across r²SCAN's least direct gap, at Γ, is forbidden or nearly so: its Kane energy 2|p|²/m is under 0.01 eV. The first transition at that point whose mean Kane energy is 1 eV or more lies 1.12 eV higher.", "Direct absorption that is under 1 per μm, but can still matter in a thick piece, begins at the least direct gap of 2.30 eV.", "Some polarisation reaches 1 per μm at 2.99 eV, and at 3.22 eV all of them do, a spread of 0.23 eV. The first polarisation lies nearly perpendicular to the bc plane and the last at 3° from c, 80° apart.", "Up to 9 eV, the mean ε₂, smoothed, has a peak of 8.8 at 7.1 eV.", "The mean index rises by 0.1231 from 656 to 486 nm, for an Abbe number of 12.9, which doesn't count, since the crystal absorbs at or near those wavelengths.", "Sunlight (AM1.5G) offers 8.9 mA/cm² above the band gap of 2.30 eV, of which a film 500 nm thick on a mirror, with no reflection at its front, absorbs 2.3. With only the radiative loss of a perfect absorber with that gap, a film's efficiency would be 4.2%.", "The remaining notes are on the crystal's structure and ground state.", "The crystal lies 11 meV per atom above another structure of this formula, one built by analogy with a form of Tm₂S₃, in space group Ia-3."], "on_the_method": {"known_error": "We have no test with 4f electrons held in the core, and in our tests on 54 other crystals with direct gaps over 1.2 eV, it missed the refractive index measured below the gap by 3% on average."}}, "run_times": {"this_property": ["Our DFT code, HSE06 single point with band energies (30 atoms, 18 k-points, bands at 3 k-points): 3.7 min on 32 vCPUs (AMD EPYC).", "Our DFT code, r²SCAN single point with independent-particle optics, 2 runs (30 atoms, 30 k-points): 15 s (1 k-point for the optics, 111 empty bands) and 5.5 min (188 empty bands) on 16 vCPUs (AMD EPYC).", "Together these used 3.5 vCPU-hours."]}}